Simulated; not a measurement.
{"step": "Rh(CH2CHCHCH)* → Rh* + CH2CHCHCH*", "face": "Rh(111)", "about": "Part of a network of reactions for the thermal atomic layer deposition of Rh on itself. The slab was cut from the crystal at rev-vdW-DF2's lattice (a = 3.811 Å), and is 6.6 Å thick, with its lowest 50% of atoms held. In rev-vdW-DF2's tests of this slab with Cl, CO and an adatom, a finer k-mesh than the energies' moved an energy of adsorption by up to 0.01 eV (0.6%), a wider cell (where the site was the same) by 0.04 eV (2.1%), and more held layers by 0.06 eV (3.0%), where the percentages are of those energies' mean size. The clean slab has no moment in rev-vdW-DF2, but r²SCAN+rVV10 has a magnetic state that is 3 meV an atom lower, which isn't used.", "method": "Plane-wave PAW DFT in our DFT code. rev-vdW-DF2 made the structures and vibrations, from starts that learned potentials proposed, and r²SCAN+rVV10, optB88-vdW and RPBE are single points on those structures. optB88-vdW is close kin to rev-vdW-DF2, so their agreement shows little, and RPBE has no dispersion, so it binds large fragments too weakly. A star marks what is adsorbed. Each fragment is alone in its cell on a clean face, where a film that grows is crowded and rough. Energies are electronic, with no zero-point energy unless they say so. The slab is Rh64, with its lowest 32 atoms held, in a cell of 1.01 nm² by 22.5 Å, with a dipole correction. Its k-mesh is 2×2 shifted for structures and 3×3 shifted for energies, which are extrapolated from a Gaussian smearing of 0.2 eV. Each energy had a search for lower electronic states. rev-vdW-DF2's also tested for a magnet, and the other methods have spin only where it found one. Wavenumbers are with the slab held still, so by the reduced mass the stretch of a bond to one of its atoms is too low, by up to about half where that atom is much the lighter. Reactants and products are each at their lowest found, and apart, from runs that aren't among those timed here. Atoms count as bonded within 1.22 times the sum of their covalent radii plus 0.1 Å, and hollows of different stacking aren't told apart.", "search": "The learned potential PET-MAD began 32 scans, and refined the lowest, which it also tried at 24 other places. Another learned potential climbed from 32 copies of the lowest tops. DFT tried 4 of the lowest paths, and a lower one may exist. Moves between sites and conformers are taken to be faster than the step. One calculator jumped between all these structures, which is the likely cause of any warning on its trajectory's energy.", "known_errors": ["Against 15 barriers of small molecules on Ru, Rh, Ir and NiAl, derived from measurements (three are those of functionals that match molecular beams, one of them RPBE), the mean absolute error was 0.41 eV (46% of the mean size) in rev-vdW-DF2, 0.50 (55%) in r²SCAN+rVV10, 0.35 (39%) in optB88-vdW and 0.16 (18%) in RPBE. On average rev-vdW-DF2 put the 7 from the gas 0.56 eV (77%) too low, the 5 splittings on the surface 0.29 eV (31%) too low and the 3 recombinations 0.28 eV (22%) too high. In rev-vdW-DF2, 29 differences between them of over 0.2 eV (0.87 on average) were 58% off, and 86% had the right sign. So rev-vdW-DF2 missed our pass mark (0.2 eV and 25%, with differences under 50% off and 85% right in sign). RPBE met it. Trends between faces are barely tested. No measured case had a halogen, a precursor or a large ligand, or was on Mo or a silicide.", "In all 26 whole reactions that were checked against tabulated enthalpies (of metal halides, carbonyls and RuO₄), all four methods put the way from the gaseous precursor to the film too far uphill, by a mean 1.6 to 1.9 eV a molecule (47% to 57% of the mean size). Their spread doesn't show this error, and how it's shared among the steps is unknown.", "A random 162 steps were searched again on PET-MAD alone, about three times as hard and from another seed. In rev-vdW-DF2 its top was over 0.1 eV lower (about 14% of a typical barrier) in 24, and that much higher in 11. Only 10 of the lower ones were converged saddles that lead to the products, and those were at most 0.5 eV lower.", "As a test of the program alone, VASP made r²SCAN+rVV10 single points on the same structures for 1099 steps of smaller fragments without spin. Its barriers differed from our DFT code's by a mean 0.004 eV (0.6% of their mean size), and by at most 0.03."], "outcome": "The top is a saddle that was converged on DFT's forces, with a negative curvature along its mode. DFT relaxations from its two sides gave the structures before and after it. Those could stop at 0.05 eV/Å, so either may be a shelf and no true minimum.", "top_above_the_reactants_eV": {"rev-vdW-DF2": 0.53, "r²SCAN+rVV10": 0.53, "optB88-vdW": 0.55, "RPBE": 0.6, "range": "0.07 eV, 13% of their mean size (0.02 eV without RPBE)"}, "reaction_energy_eV": {"rev-vdW-DF2": 0.23, "r²SCAN+rVV10": 0.28, "optB88-vdW": 0.24, "RPBE": 0.22, "range": "0.06 eV, 25% of their mean size (0.05 eV without RPBE)", "signs": "agree"}, "rates": {"about": "By transition-state theory, at kT/h over the highest in free energy of the top and the two sides, with no tunnelling, diffusion or count of equivalent paths. Where two fragments meet, a constant is per site, and is to be multiplied by both coverages. The adsorbate's atoms vibrate harmonically on a rigid slab, with imaginary modes and those under 50 cm⁻¹ raised to that, which understates the entropy of what is loosely bound.", "°C": [200, 300, 400], "forward": {"rev-vdW-DF2_zero_point_change_to_the_top_eV": -0.03, "rev-vdW-DF2_prefactor_over_the_top_at_300_°C_per_s": "8.1e+12", "log10_rate_constant_per_s": {"rev-vdW-DF2": [7.6, 8.6, 9.2], "r²SCAN+rVV10": [7.5, 8.5, 9.2], "optB88-vdW": [7.3, 8.3, 9.0], "RPBE": [6.8, 7.9, 8.6], "range": [0.8, 0.7, 0.6], "range_without_RPBE": [0.3, 0.3, 0.2]}}, "backward": {"rev-vdW-DF2_zero_point_change_to_the_top_eV": -0.03, "rev-vdW-DF2_prefactor_over_the_top_at_300_°C_per_s": "6.5e+12", "log10_rate_constant_per_s": {"rev-vdW-DF2": [10.0, 10.5, 10.8], "r²SCAN+rVV10": [10.4, 10.9, 11.2], "optB88-vdW": [9.7, 10.3, 10.7], "RPBE": [9.0, 9.7, 10.2], "range": [1.4, 1.2, 1.0], "range_without_RPBE": [0.7, 0.6, 0.5]}}}, "in_rev-vdW-DF2": {"apart": {"Rh(CH2CHCHCH)*": "Rh to 3 Rh; C to 1 Rh (×4)", "Rh*": "Rh to 3 Rh", "CH2CHCHCH*": "C to 2 Rh; C to 1 Rh (×3)"}, "along_the_path": {"before": {"eV_against_the_top_on_the_structures_mesh": -0.38, "parting_Rh1–C2_Å": 2.02, "bonded": "Rh to 3 Rh; C to 1 Rh (×4)"}, "top": {"eV_against_the_top_on_the_structures_mesh": 0.0, "parting_Rh1–C2_Å": 2.73, "bonded": "Rh to 3 Rh; C to 2 Rh; C to 1 Rh (×3)"}, "after": {"eV_against_the_top_on_the_structures_mesh": -0.06, "parting_Rh1–C2_Å": 3.35, "bonded": "Rh to 3 Rh; C to 3 Rh; C to 1 Rh (×3)"}}, "at_the_top": {"bonds_to_the_slab_Å": {"Rh1–Rh(s)": [2.47, 2.52, 2.52], "C2–Rh(s)": [2.0, 2.35], "C4–Rh(s)": [2.16], "C6–Rh(s)": [2.23], "C8–Rh(s)": [2.13]}, "own_bonds_Å": {"C2–C4": 1.44, "C4–C6": 1.46, "C6–C8": 1.42}, "bader_charge_e": -0.25, "bader_charges_e": {"Rh1": 0.04, "C2": -0.26, "C4": -0.07, "C6": -0.07, "C8": -0.09}, "work_function_eV": {"clean": 5.43, "with_it": 4.46}, "d_band_centre_of_the_bonded_atoms_when_clean_eV": -1.77, "largest_move_of_a_slab_atom_Å": 0.19, "wavenumbers_cm-1": "130i 77 109 115 145 186 271 320 390 444 505 620 690 715 838 844 867 917 1010 1069 1157 1203 1340 1361 1417 2819 2895 2961 2992 3054", "structure_Å": "Rh1 0.00 0.00 1.98; C2 -2.24 -1.54 1.71; H3 -3.02 -0.93 2.21; C4 -2.12 -2.89 2.17; H5 -2.91 -3.27 2.84; C6 -0.89 -3.67 2.15; H7 -1.02 -4.74 2.38; C8 0.43 -3.14 2.26; H9 0.56 -2.09 2.57; H10 1.24 -3.80 2.59; Rh(s) -1.38 -0.85 0.05; Rh(s) 1.36 -0.86 0.03; Rh(s) -0.02 1.53 0.03; Rh(s) -2.73 -3.19 0.12; Rh(s) 0.05 -3.25 0.17"}}, "run_times": ["a search for a fragment's poses with the learned potential PET-MAD (74 atoms): 1,036 s on 16 vCPUs (Intel Xeon).", "a search for a step's saddles with the learned potential PET-MAD (74 atoms): 624 s on 16 vCPUs (AMD EPYC).", "rev-vdW-DF2 search for a saddle and its ends in our DFT code, with the learned potential PET-MAD choosing the steps, 2 runs (74 atoms): 336 to 629 s each on 16 vCPUs (AMD EPYC).", "rev-vdW-DF2 relaxation of a slab in our DFT code (64 atoms): 27 s on 16 vCPUs (AMD EPYC).", "rev-vdW-DF2 single point on a slab in our DFT code, with a search for lower electronic states, 3 runs (64 to 74 atoms): 21 to 850 s each on 16 vCPUs (AMD EPYC, Intel Xeon).", "r²SCAN+rVV10 single point on a slab in our DFT code, with a search for lower electronic states, 2 runs (64 to 74 atoms): 103 to 280 s each on 16 vCPUs (AMD EPYC, Intel Xeon).", "optB88-vdW single point on a slab in our DFT code, with a search for lower electronic states, 2 runs (64 to 74 atoms): 43 to 44 s each on 16 vCPUs (AMD EPYC).", "RPBE single point on a slab in our DFT code, with a search for lower electronic states, 2 runs (64 to 74 atoms): 26 to 46 s each on 16 vCPUs (AMD EPYC).", "searches for saddles and their ends with a learned potential, and not DFT (74 atoms): 6 s on one shared H100.", "rev-vdW-DF2 force constants of an adsorbate by finite differences in our DFT code, 2 runs (74 atoms): 405 to 487 s each on 16 vCPUs (AMD EPYC)."]}